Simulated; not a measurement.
{"formula": "Ta4Ru5Sn", "space_group": "P4/mmm", "property": "electric field gradients and quadrupole couplings", "method": {"name": "r²SCAN", "program": "dft", "known_error": "In our tests on 74 crystals, none a known magnet or with a U, 83 quadrupole couplings lay typically 10% from the measured ones, but small ones can be far off, and in four salts with nearly degenerate d orbitals Fe's Mössbauer splittings were mostly 1.6 to 3 times too large."}, "notes": ["The gradients are for atoms at rest. Vzz is the tensor's principal value of largest size. A coupling is the size of eQVzz/h, for the isotope's tabulated quadrupole moment Q (Stone, IAEA, INDC(NDS)-0833, 2021). A site's number counts its element's sites in the structure's order.", "Spin–orbit coupling is left out, which can move the gradients at and beside Ta and Sn. In our tests it moved some heavy elements' by next to nothing, and Bi's in Bi₂Se₃ by over half.", "The gradients are those of the magnetic state, whose order, uneven filling of the orbitals or slight distortion can give a site a gradient or an asymmetry that the structure's symmetry forbids. Where it makes a site's atoms differ, the largest is given. An NQR line leaves out the hyperfine field of that order, which would split it.", "The remaining notes are on the crystal's structure and ground state.", "The magnetic orders were compared without spin–orbit coupling, which is strong on Ru, and can change which is lowest."], "caution": "Some of these results are doubtful; see the notes after them.", "structure": {"cell": {"a": 3.212, "c": 15.42}, "sites": [["Ta", "2g", 0, 0, 0.0995], ["Ta", "2g", 0, 0, 0.298], ["Ru", "1c", 0.5, 0.5, 0], ["Ru", "2h", 0.5, 0.5, 0.1989], ["Ru", "2h", 0.5, 0.5, 0.3959], ["Sn", "1b", 0, 0, 0.5]], "relaxed_in": "r²SCAN", "starting_structure": "a calculated one from the Alexandria database"}, "values": {"sites": {"Ta1": {"Vzz_1e21_V_per_m2": -3.16, "asymmetry": 0.0, "isotope": "181Ta", "quadrupole_coupling_size_MHz": 242, "highest_NQR_line_MHz": 51.9}, "Ta2": {"Vzz_1e21_V_per_m2": 4.52, "asymmetry": 0.0, "isotope": "181Ta", "quadrupole_coupling_size_MHz": 347, "highest_NQR_line_MHz": 74.3}, "Ru1": {"Vzz_1e21_V_per_m2": -1.84, "asymmetry": 0.0, "Vzz_axis": "along c (towards a neighbouring Ru)", "isotope": "101Ru", "quadrupole_coupling_size_MHz": 20.5, "highest_NQR_line_MHz": 6.15}, "Ru2": {"Vzz_1e21_V_per_m2": -3.17, "asymmetry": 0.0, "Vzz_axis": "along c (towards a neighbouring Ru)", "isotope": "101Ru", "quadrupole_coupling_size_MHz": 35.3, "highest_NQR_line_MHz": 10.6}, "Ru3": {"Vzz_1e21_V_per_m2": -2.37, "asymmetry": 0.0, "Vzz_axis": "along c (towards a neighbouring Ru)", "isotope": "101Ru", "quadrupole_coupling_size_MHz": 26.3, "highest_NQR_line_MHz": 7.9}, "Sn": {"Vzz_1e21_V_per_m2": -6.75, "asymmetry": 0.0}}}, "ground_state": {"method": "r²SCAN", "program": "dft", "energy_above_hull_meV_per_atom": 105, "magnetic_order": "ferromagnetic", "kind_of_order_is_decided_in_this_method": false}, "notes_on_the_results": {"notes": ["By Löwdin's projections, Ru1's d orbitals hold 7.33 electrons, and dxy + dx²−y² − (dxz + dyz)/2 − dz² is +0.01, with z along the axis of Vzz; Ru2's d orbitals hold 7.32 electrons, and dxy + dx²−y² − (dxz + dyz)/2 − dz² is −0.01, with z along the axis of Vzz; Ru3's d orbitals hold 7.51 electrons, and dxy + dx²−y² − (dxz + dyz)/2 − dz² is 0.00, with z along the axis of Vzz. These counts move charge from anions to cations, so they compare only between sites with like neighbours, and to about 0.03 electron. A positive imbalance makes Vzz more positive, but uneven p orbitals, which aren't counted, often outweigh it.", "At Ta1, Ta2 and Sn, a coarser mesh of k-points may change the gradient by up to a quarter, or by 0.04 × 10²¹ V/m² where it is small.", "The remaining notes are on the crystal's structure and ground state.", "The magnetic order is undecided, since the lowest states are too close to rank with confidence. DFT often gives a metal weak moments that the real one lacks, so this one's may not be real."]}, "run_times": {"this_property": ["r²SCAN single point with electric field gradients, 2 runs (10 atoms, spin-polarised): 26 s (1,176 k-points) and 66 s (2,592 k-points) on 16 vCPUs (AMD EPYC).", "r²SCAN single point (10 atoms, 576 k-points, spin-polarised): 28 s on 16 vCPUs (AMD EPYC).", "Together these used 32 vCPU-minutes."]}}